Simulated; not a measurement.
{"formula": "Zr5AlPb2", "space_group": "I4/mcm", "property": "plasma frequency and Fermi velocity", "method": {"name": "r²SCAN", "program": "The DFT code and BoltzTraP2 26.3.1", "known_error": "In our tests on 28 metals, its plasma frequencies missed the measured ones by 13% in the median and were mostly too high, most of all in the magnets Fe and FeSn, at 1.7 and 2.6 times the measured."}, "notes": ["BoltzTraP2 interpolated the bands from 997 irreducible k-points. The sums over the Fermi surface are at 300 K, without spin–orbit coupling. The plasma frequency is Drude's, unscreened. All electrons are taken to have one mean free path λ, which isn't calculated. Correlations that make electrons heavier are left out.", "These are the figures of the magnetic order that is given, and can change much with that order."], "caution": "The crystal's structure or ground state is in some doubt; see the notes after the results.", "values": {"plasma_frequency_eV": 2.35, "rms_fermi_velocity_1e5_m_per_s": 2.33, "resistivity_times_mean_free_path_1e-16_ohm_m2": 24.0, "lowest_plasma_frequency_eV": 1.91, "highest_plasma_frequency_eV": 3.04, "resistivity_times_mean_free_path_along_best_axis_1e-16_ohm_m2": 15.6, "resistivity_times_mean_free_path_along_worst_axis_1e-16_ohm_m2": 32.9, "spin_polarisation_of_current_percent": 9}, "structure": {"cell": {"a": 11.329, "c": 5.573}, "sites": [["Zr", "4b", 0, 0.5, 0.25], ["Zr", "16k", 0.0756, 0.2122, 0], ["Al", "4a", 0, 0, 0.25], ["Pb", "8h", 0.1645, 0.6645, 0]], "relaxed_in": "r²SCAN", "starting_structure": "a calculated one from the Materials Cloud three-dimensional crystals database, as copied in the data set Massive Atomic Diversity"}, "ground_state": {"method": "r²SCAN", "program": "dft", "energy_above_hull_meV_per_atom": 0, "magnetic_order": "ferromagnetic", "kind_of_order_is_decided_in_this_method": false}, "notes_on_the_results": {"notes": ["The plasma frequency is 1.91 eV in the ab plane and 3.04 along c, with a root mean square of 2.35.", "The resistivity times λ is 32.9 × 10⁻¹⁶ Ω m² in the ab plane and 15.6 along c, with a harmonic mean of 24.0.", "The mean plasma frequency is 1.73 eV for the majority spin and 1.59 eV for the minority spin, which add in squares. In these sums the two spins have 0.28 and 0.59 states per eV and atom, with root-mean-square velocities of 3.05 and 1.91 × 10⁵ m/s. With one relaxation time, the current's spin polarisation is 9%, in favour of the majority spin.", "The remaining notes are on the crystal's structure and ground state.", "The magnetic order is undecided, since the lowest states are too close to rank with confidence. DFT often gives a metal weak moments that the real one lacks, so this one's may not be real."]}, "run_times": {"this_property": ["r²SCAN single point with band energies, 10 runs (16 atoms, 320 k-points, spin-polarised): from 43 s (bands at 31 k-points) to 2.4 min (bands at 499 k-points) on 16 vCPUs (AMD EPYC), summing to 16 min.", "BoltzTraP2, band interpolation and Boltzmann transport, 5 runs (16 atoms): from 5 s (18 bands, 31 irreducible k-points) to 16 s (19 bands, 997 irreducible k-points) on 4 vCPUs (AMD EPYC), summing to 45 s.", "Together these used 4.2 vCPU-hours."]}}